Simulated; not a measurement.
{"material": "amorphous SiO₂/largely crystalline HfO₂ with an oxide layer of 75% Dy and 25% Sr", "family": "dipole layers between amorphous silica and largely crystalline hafnia", "design": {"dopant": "Dy", "codopant": "Sr", "share": 25}, "added_cations_1e14_per_cm2": {"Dy": 5.44, "Sr": 1.81}, "method": "Learned potentials made this structure. NEP89 quenched the two films, and PET-MAD relaxed them, and then, with every mass set to 25 u, melted the middle of the stack at 5000 K, held it at 3200 K for 4.5 ps, cooled it to 1400 K in 9 ps and then to 100 K, and relaxed it. r²SCAN in our DFT code at 500 eV (PAW, Γ point, dipole correction) then relaxed it for up to 12 steps, towards 0.12 eV/Å. Atoms tagged 0 stayed where the potentials put them, and those tagged 2 moved as one body. The undoped stacks' and crystalline oxides' values were calculated beforehand in our DFT code, with the same PAW files. A threshold shift is the vacuum step of a blank, which is the same stack with a layer of HfO₂, less this stack's. The learned potential is poor for open 4f shells, so it melted Y in place of Dy, and only the DFT relaxation tells the two apart. There Dy is trivalent, with its 4f electrons held in the core, so their levels are left out of the gap.", "check_against_measurements": "This method missed its check: for six elements, differences between mean shifts were 0.32 V off, where 0.25 was allowed and predicting no change gives 0.44. That supports a large change's direction, and not its size. The other quantities are unchecked. Measured with Dy alone, in other stacks: about −0.25 V from a 1 nm cap, of which an unknown share reached the interface (Van Elshocht et al., Journal of Vacuum Science and Technology B 27, 209, 2009). Measured with Sr alone, in other stacks: the most negative of five caps of unknown dose (Kirsch et al., Applied Physics Letters, 2008), whose shifts were 0.25 to 0.6 V in size (Sivasubramani et al., VLSI Symposium 2007).", "limits": "There is no silicon channel, gate metal or fixed charge, and the layer was put at the interface by hand. The potentials have no explicit long-range electrostatics. PET-MAD's energies favour large dipoles more than r²SCAN's do, so it probably exaggerates differences between layers. The slab's free faces can set its gap. The melt's height is fixed by an assumed volume for each oxide, which the added thickness mostly repeats.", "note": "This is one small glass. Its step scatters from glass to glass by 0.6 to 1.2 V, depending on the layer, so only the mean of many is a prediction. A state's shares are as our DFT code divides it among the atoms, and another division would give other shares.", "caution": "Some of these results are doubtful; see the notes after them.", "zero_of_the_shifts": "The blank only adds HfO₂ to HfO₂, which should shift nothing, yet its vacuum step lies 0.26 ± 0.05 V from that of the stack with no layer, for an unknown cause. So the zero of these shifts is unsure by about that much, and those from the blank were mostly more negative than the measured ones.", "threshold_shift_of_all_cells_V": {"mean": -0.654, "standard_error": 0.077, "cells": 128, "mean_from_the_stack_with_no_layer": -0.39}, "r2SCAN": {"vacuum_step_hafnia_less_silica_eV": -1.605, "slab_gap_eV": 4.239, "highest_filled_state_shares": {"Si": 0.01, "O": 0.94, "Hf": 0.0, "Dy": 0.05, "Sr": 0.0}, "lowest_empty_state_shares": {"Si": 0.0, "O": 0.4, "Hf": 0.6, "Dy": 0.0, "Sr": 0.0}, "threshold_shift_V": -0.537, "largest_force_left_eV_per_angstrom": 0.576, "dopants": {"Dy": {"effective_coordination_number": 5.12, "oxygen_bond_angstrom": 2.262, "share_of_its_oxygens_on_Si": 0.72, "share_of_its_oxygens_on_Hf": 0.32}, "Sr": {"effective_coordination_number": 5.75, "oxygen_bond_angstrom": 2.57, "share_of_its_oxygens_on_Si": 0.77, "share_of_its_oxygens_on_Hf": 0.46}}, "Si_O_Si_bridges": 40, "oxygens_on_one_Si": 17, "O_O_bonds": 0}, "structure_from_the_learned_potentials": {"cell_angstrom": [10.5, 10.5, 29.0], "elements": "Si Si O O O Si O Si Si O O Si O O Si O O O O O O Si O O Si Si Si Si O O O Si O O O O Si O Si O O O O O Si O O O Si O O Si O Si O O Si O O O Si O Si O O O O O Si O Si O Hf O Hf O O O O O O O O O Hf Hf Hf Hf O O O O O O O Hf Hf Hf O O O O O Hf Hf O O O O Hf O Hf O O O Hf O Hf Hf O Hf O O Hf O O O O Hf Hf Hf O Hf O O O O O Hf O Hf O O O Dy O Dy Dy O O Dy O Sr O O Dy O Sr O O O Dy O", "tags": "1101001110111000010010110100001001100010000000110111110001011111001110111111111111212121212221121122212222212222121221221212122121211121211112221111111111111111111", "positions_angstrom": [[0.64, 4.076, 15.522], [5.786, 7.578, 9.452], [6.332, 1.3, 5.132], [2.792, 5.958, 12.594], [5.314, 8.679, 8.34], [4.929, 1.329, 5.986], [6.681, 4.934, 13.917], [8.71, 3.827, 10.375], [9.423, 9.453, 14.965], [9.841, 3.925, 6.859], [7.481, 3.959, 11.456], [6.464, 9.436, 15.11], [1.254, 3.867, 11.526], [1.359, 10.039, 5.379], [8.41, 9.022, 7.326], [3.289, 8.158, 5.559], [5.456, 6.79, 6.355], [0.585, 6.501, 11.823], [3.045, 9.826, 7.572], [9.927, 9.384, 6.897], [4.562, 6.634, 9.986], [8.284, 3.799, 7.321], [2.796, 2.407, 10.081], [8.453, 10.289, 11.401], [10.483, 0.13, 6.024], [9.498, 6.306, 11.55], [7.74, 1.018, 5.906], [6.879, 6.454, 7.05], [4.402, 2.863, 6.066], [0.426, 1.409, 6.894], [1.166, 1.056, 11.063], [3.821, 6.833, 6.338], [3.861, 0.31, 5.296], [4.572, 5.413, 15.144], [8.87, 5.609, 12.909], [8.003, 7.577, 6.721], [0.567, 2.962, 7.285], [3.082, 6.84, 7.816], [1.126, 2.644, 10.399], [7.867, 2.301, 6.893], [8.279, 9.181, 8.918], [9.19, 0.723, 5.153], [6.716, 6.516, 8.669], [3.444, 5.372, 5.712], [4.472, 10.071, 8.345], [1.948, 3.514, 6.711], [8.379, 2.879, 13.674], [3.917, 0.003, 9.83], [2.856, 9.693, 5.941], [9.499, 5.244, 10.372], [9.669, 2.617, 10.9], [3.493, 5.827, 9.001], [6.521, 8.359, 10.672], [7.866, 4.258, 13.009], [8.104, 3.951, 8.913], [0.556, 2.949, 8.904], [3.469, 4.04, 6.661], [9.488, 0.584, 15.201], [7.447, 10.14, 6.688], [7.926, 8.967, 14.485], [5.524, 4.155, 14.907], [3.488, 0.71, 12.279], [1.812, 5.382, 11.487], [0.784, 4.975, 18.309], [3.98, 4.497, 8.166], [5.157, 0.792, 7.52], [2.236, 5.568, 9.939], [5.354, 9.264, 13.971], [2.984, 0.967, 10.817], [7.414, 4.981, 6.625], [8.08, 8.992, 10.549], [8.933, 7.733, 11.15], [7.774, 6.363, 19.763], [4.338, 10.044, 18.257], [7.841, 1.134, 19.687], [0.883, 7.721, 18.246], [9.588, 10.499, 19.894], [7.816, 4.988, 18.177], [7.869, 10.19, 18.109], [4.27, 2.455, 18.258], [2.562, 5.262, 19.991], [9.525, 2.556, 20.158], [2.53, 9.531, 23.859], [5.96, 7.813, 20.027], [2.528, 2.846, 22.334], [2.511, 3.732, 18.538], [6.028, 8.095, 22.339], [9.615, 8.988, 18.417], [4.278, 6.692, 21.853], [6.103, 2.575, 20.114], [9.53, 9.527, 23.864], [7.778, 9.214, 22.047], [2.528, 1.47, 23.806], [9.58, 7.825, 20.172], [6.461, 0.525, 15.476], [4.28, 0.181, 23.431], [2.536, 9.047, 18.558], [9.555, 3.855, 18.524], [2.529, 6.721, 23.809], [0.779, 9.214, 22.044], [0.782, 6.693, 21.852], [0.778, 2.394, 18.209], [0.778, 3.964, 22.041], [6.029, 2.847, 22.334], [7.78, 0.18, 23.432], [2.526, 4.279, 23.86], [7.777, 6.694, 21.853], [3.826, 7.491, 18.012], [4.278, 1.443, 21.85], [7.779, 5.43, 23.432], [0.781, 1.442, 21.848], [9.529, 2.846, 22.333], [5.977, 5.273, 19.857], [6.03, 4.275, 23.863], [6.126, 0.048, 19.913], [4.278, 5.43, 23.435], [7.78, 1.442, 21.849], [6.168, 9.068, 18.378], [0.78, 5.43, 23.432], [9.529, 6.717, 23.807], [0.796, 1.11, 19.764], [4.279, 3.965, 22.046], [2.56, 7.842, 20.225], [9.529, 8.096, 22.338], [0.854, 10.265, 18.021], [4.282, 9.217, 22.042], [9.529, 1.466, 23.802], [9.509, 5.287, 20.026], [2.53, 8.097, 22.337], [4.346, 1.082, 19.719], [0.78, 0.181, 23.43], [6.223, 8.461, 16.391], [4.232, 6.394, 19.692], [2.537, 0.023, 19.977], [6.028, 9.524, 23.868], [4.204, 4.942, 18.063], [9.53, 4.277, 23.861], [2.487, 2.538, 20.197], [5.98, 3.788, 18.418], [7.852, 2.427, 18.08], [0.781, 6.402, 19.779], [6.03, 1.465, 23.801], [7.78, 3.965, 22.044], [6.026, 6.716, 23.809], [2.974, 6.112, 16.356], [2.806, 0.458, 15.62], [4.329, 0.784, 14.232], [7.902, 2.135, 15.791], [0.764, 5.661, 15.13], [9.693, 3.848, 16.375], [1.1, 1.31, 16.164], [10.458, 9.229, 13.739], [8.099, 6.474, 16.118], [7.928, 7.648, 18.239], [9.707, 8.58, 16.294], [1.238, 7.366, 13.839], [5.054, 2.831, 14.209], [4.774, 7.036, 13.283], [2.929, 7.646, 14.918], [0.652, 2.81, 14.52], [2.047, 3.825, 16.423], [9.774, 1.08, 12.526], [6.363, 3.793, 16.279]]}, "structure_after_r2SCAN": {"cell_angstrom": [10.5, 10.5, 29.0], "elements": "Si Si O O O Si O Si Si O O Si O O Si O O O O O O Si O O Si Si Si Si O O O Si O O O O Si O Si O O O O O Si O O O Si O O Si O Si O O Si O O O Si O Si O O O O O Si O Si O Hf O Hf O O O O O O O O O Hf Hf Hf Hf O O O O O O O Hf Hf Hf O O O O O Hf Hf O O O O Hf O Hf O O O Hf O Hf Hf O Hf O O Hf O O O O Hf Hf Hf O Hf O O O O O Hf O Hf O O O Dy O Dy Dy O O Dy O Sr O O Dy O Sr O O O Dy O", "tags": "1101001110111000010010110100001001100010000000110111110001011111001110111111111111212121212221121122212222212222121221221212122121211121211112221111111111111111111", "positions_angstrom": [[0.898, 3.379, 15.187], [5.794, 7.583, 9.456], [6.332, 1.3, 5.132], [2.828, 5.809, 12.599], [5.314, 8.679, 8.34], [4.929, 1.329, 5.986], [6.797, 4.633, 13.845], [8.809, 3.718, 10.32], [9.652, 9.027, 14.666], [9.841, 3.925, 6.859], [7.574, 3.807, 11.398], [6.731, 8.873, 14.856], [1.295, 3.795, 11.52], [1.359, 10.039, 5.379], [8.41, 9.022, 7.326], [3.289, 8.158, 5.559], [5.456, 6.79, 6.355], [0.629, 6.421, 11.865], [3.045, 9.826, 7.572], [9.927, 9.384, 6.897], [4.571, 6.627, 9.979], [8.284, 3.799, 7.321], [2.854, 2.418, 10.047], [8.577, 10.169, 11.438], [10.483, 0.13, 6.024], [9.556, 6.216, 11.532], [7.74, 1.018, 5.906], [6.879, 6.454, 7.05], [4.402, 2.863, 6.066], [0.426, 1.409, 6.894], [1.29, 0.992, 10.995], [3.821, 6.833, 6.338], [3.861, 0.31, 5.296], [4.557, 4.653, 14.93], [8.937, 5.467, 12.891], [8.003, 7.577, 6.721], [0.567, 2.962, 7.285], [3.082, 6.84, 7.816], [1.177, 2.601, 10.367], [7.867, 2.301, 6.893], [8.279, 9.181, 8.918], [9.19, 0.723, 5.153], [6.716, 6.516, 8.669], [3.444, 5.372, 5.712], [4.472, 10.071, 8.345], [1.948, 3.514, 6.711], [8.63, 2.712, 13.572], [3.952, -0.013, 9.828], [2.856, 9.693, 5.941], [9.611, 5.125, 10.379], [9.762, 2.5, 10.852], [3.501, 5.829, 8.998], [6.553, 8.352, 10.662], [8.023, 4.05, 12.924], [8.104, 3.951, 8.913], [0.556, 2.949, 8.904], [3.469, 4.04, 6.661], [9.63, 0.117, 15.062], [7.447, 10.14, 6.688], [8.186, 8.517, 14.161], [5.777, 3.666, 14.789], [3.624, 0.764, 12.25], [1.833, 5.31, 11.469], [1.217, 4.279, 17.967], [3.98, 4.497, 8.166], [5.157, 0.792, 7.52], [2.241, 5.552, 9.932], [5.567, 8.789, 13.753], [3.064, 0.984, 10.798], [7.414, 4.981, 6.625], [8.127, 8.927, 10.549], [8.931, 7.591, 11.074], [8.205, 5.667, 19.448], [4.752, 9.331, 17.923], [8.225, 0.416, 19.364], [1.291, 6.977, 17.863], [9.98, 9.761, 19.583], [8.248, 4.286, 17.942], [8.272, 9.473, 17.801], [4.687, 1.742, 17.959], [2.94, 4.519, 19.708], [9.906, 1.818, 19.842], [2.945, 8.785, 23.541], [6.384, 7.095, 19.71], [2.943, 2.101, 22.016], [2.906, 2.976, 18.258], [6.442, 7.35, 22.021], [10.01, 8.294, 18.084], [4.693, 5.947, 21.535], [6.495, 1.832, 19.84], [9.944, 8.782, 23.546], [8.192, 8.469, 21.729], [2.942, 0.725, 23.488], [9.995, 7.108, 19.83], [6.688, -0.098, 15.384], [4.695, -0.564, 23.113], [2.951, 8.336, 18.16], [9.955, 3.143, 18.237], [2.943, 5.976, 23.491], [1.193, 8.469, 21.726], [1.196, 5.948, 21.534], [1.166, 1.674, 17.948], [1.193, 3.219, 21.723], [6.443, 2.102, 22.016], [8.194, -0.565, 23.114], [2.941, 3.534, 23.542], [8.191, 5.949, 21.535], [4.25, 6.766, 17.731], [4.692, 0.698, 21.532], [8.194, 4.685, 23.114], [1.196, 0.697, 21.53], [9.943, 2.101, 22.015], [6.38, 4.576, 19.595], [6.444, 3.53, 23.545], [6.526, -0.688, 19.59], [4.693, 4.685, 23.116], [8.194, 0.697, 21.531], [6.567, 8.347, 18.06], [1.194, 4.685, 23.113], [9.944, 5.972, 23.488], [1.191, 0.352, 19.456], [4.694, 3.219, 21.728], [2.946, 7.126, 19.883], [9.943, 7.351, 22.02], [1.215, 9.549, 17.686], [4.696, 8.472, 21.724], [9.943, 0.721, 23.484], [9.957, 4.572, 19.732], [2.944, 7.352, 22.018], [4.749, 0.345, 19.396], [1.194, -0.564, 23.112], [6.573, 7.757, 16.036], [4.615, 5.676, 19.397], [2.936, -0.722, 19.611], [6.443, 8.779, 23.55], [4.545, 4.22, 17.812], [9.944, 3.532, 23.543], [2.906, 1.784, 19.887], [6.362, 3.119, 18.197], [8.153, 1.748, 17.781], [1.197, 5.697, 19.457], [6.444, 0.719, 23.483], [8.194, 3.219, 21.726], [6.44, 5.97, 23.491], [3.054, 5.387, 16.262], [3.095, -0.13, 15.404], [4.622, 0.311, 14.068], [8.003, 1.631, 15.507], [0.97, 4.995, 14.934], [10.032, 3.069, 16.118], [1.342, 0.689, 15.882], [10.784, 8.979, 13.519], [8.42, 5.825, 15.78], [8.334, 6.945, 17.897], [10.084, 7.968, 15.846], [1.33, 7.012, 13.994], [5.696, 2.225, 14.179], [4.878, 6.548, 13.375], [3.062, 7.123, 15.088], [0.848, 2.164, 14.106], [2.293, 3.015, 16.058], [10.029, 0.964, 12.49], [6.688, 3.459, 16.135]]}, "notes_on_the_results": {"known_limit": "Where our DFT code holds a lanthanide's 4f shell in the core, it uses pslibrary's PAW files with an added f projector. That projector was set by agreement with VASP, so a repeat in VASP isn't wholly independent. "}, "run_times": ["melt and quench of 2 cells with the learned potential PET-MAD, 64 runs (163 atoms): 3,008 to 5,317 s each on 4 vCPUs (AMD EPYC, Intel Xeon).", "r²SCAN relaxation in our DFT code, 128 runs (163 atoms): 132 to 800 s each on 16 vCPUs (AMD EPYC, Intel Xeon).", "HSE06 single point in our DFT code, 4 runs (163 atoms): 485 to 1,202 s each on 16 vCPUs (AMD EPYC, Intel Xeon)."]}